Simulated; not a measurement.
{"formula": "RbPtF6", "space_group": "P-1", "property": "effective masses", "method": {"name": "r²SCAN without spin–orbit coupling or phonons, as the bare bands' conductivity masses, averaged over each edge's carriers at 300 K", "program": "The DFT code and BoltzTraP2 26.3.1", "known_error": "Our tests don't cover masses that fail their checks, or that are from a gap under 0.1 eV."}, "notes": ["Carrier masses, by BoltzTraP2 on the DFT code's bands in r²SCAN without spin–orbit coupling, whose gap is 0.07 eV. They are averaged over the carriers in all of a band edge's valleys at 300 K, with one relaxation time. Below, k is in the reciprocal axes of the conventional cell. The figures in these notes are only a guide, and aren't given as values.", "Values are capped at 50 mₑ. A heavier mass is only rough, and the interpolation's noise can make it far too light.", "The remaining notes are on the crystal's structure and ground state.", "The ground state's two gaps alone don't show whether spin–orbit coupling has inverted the bands.", "The magnetic orders were compared without spin–orbit coupling, which is strong on Pt, and can change which is lowest.", "r²SCAN can choose the wrong magnetic order, or give one to a crystal that really has none."], "caution": "Some of these results are doubtful; see the notes after them.", "structure": {"cell": {"a": 4.96, "b": 5.032, "c": 5.157, "alpha": 97.63, "beta": 96.54, "gamma": 97.57}, "sites": [["Rb", "1a", 0, 0, 0], ["Pt", "1h", 0.5, 0.5, 0.5], ["F", "2i", 0.1809, 0.5794, 0.3078], ["F", "2i", 0.2938, 0.183, 0.5729], ["F", "2i", 0.4253, 0.709, 0.8169]], "relaxed_in": "r²SCAN", "starting_structure": "a calculated one, made by putting other elements into a structure from the Materials Project or the Crystallography Open Database and relaxing it with the learned potential PET-OMat"}, "values": {"electron_mass_mₑ": null, "hole_mass_mₑ": null}, "ground_state": {"method": "r²SCAN", "program": "dft", "energy_above_hull_meV_per_atom": 0, "magnetic_order": "ferromagnetic"}, "notes_on_the_results": {"notes": ["Electrons, whose edge lies at a point near k = (−0.11, 0.04, 0.1): 8.11 mₑ at 20° from [110], 13.0 at 20° from [1−10] and 96 normal to the ab plane, with a harmonic mean of 14.2. Their density-of-states mass, that of one band with both spins which would hold as many carriers as all their valleys do, is 11.3 mₑ. At the edge's own wavevector, the next band of its spin lies 3.48 eV higher. Among the states within 0.1 eV of the edge, that vertical distance falls to about 3.32 eV. The other spin's edge lies about 3.23 eV higher.", "Holes, whose edge lies at the zone-boundary point k = (0.5, −0.5, 0.5): 4.16 mₑ at 9° from c, 9.34 at 14° from the normal to the ac plane and 16.9 at 6° from the normal to the bc plane, with a harmonic mean of 7.37. Their density-of-states mass, that of one band with both spins which would hold as many carriers as all their valleys do, is 9.64 mₑ. At the edge's own wavevector, the next band of its spin lies 0.25 eV lower. Among the states within 0.1 eV of the edge, that vertical distance falls to about 0.01 eV. The other spin's edge lies about 0.21 eV lower.", "With a gap under 0.1 eV the masses are unsure, since a slight error in the levels could close it, or change a light mass greatly.", "The remaining notes are on the crystal's structure and ground state.", "The crystal's relaxation began in space group R-3m with 8 atoms in the primitive cell, and didn't keep that symmetry.", "Without a U, the gap in r²SCAN of a compound with moments on an open d shell can be several times too narrow.", "Spin–orbit coupling takes the ground state's largest spin moment from 0.39 to 0.20 μB."]}, "run_times": {"this_property": ["r²SCAN single point with band energies, 5 runs (8 atoms, 770 k-points, spin-polarised): from 16 s (bands at 313 k-points) to 48 s (bands at 320 k-points) on 16 vCPUs, summing to 2.5 min.", "BoltzTraP2, band interpolation and Boltzmann transport (8 atoms, 5 bands, 491 irreducible k-points): 5 s on 4 vCPUs (AMD EPYC).", "Together these used 41 vCPU-minutes."]}}